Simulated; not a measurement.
{"formula": "Sr2RhPdBi4", "space_group": "Amm2", "property": "electric field gradients and quadrupole couplings", "method": {"name": "r²SCAN+rVV10", "program": "our DFT code", "known_error": "In our tests on 74 crystals, 83 quadrupole couplings of various elements lay typically 10% from the measured ones, and within 25% four times in five, though small ones can be far off."}, "notes": ["The gradients are for atoms at rest. Vzz is the tensor's principal value of largest size. A coupling is the size of eQVzz/h, for the isotope's tabulated quadrupole moment Q (Stone, IAEA, INDC(NDS)-0833, 2021, and for Bi arXiv:2503.19488). A site's number counts its element's sites in the structure's order. The gradients are calculated with harder PAW data than usual, which can change the gradients at elements other than Bi by about a tenth.", "Spin–orbit coupling is left out, which can move the gradients at and beside Bi. In our tests it moved some heavy elements' by next to nothing, and Bi's in Bi₂Se₃ by over half.", "The gradient at Pd is what is left of large parts that cancel. In our repeats of gradients over 0.3 × 10²¹ V/m² that passed our other checks, our DFT code's and VASP's sizes differed by over a quarter at 3 of 36 sites of Pd and 12 of 55 of Pt."], "caution": "Some of these results are doubtful; see the notes after them.", "structure": {"cell": {"a": 5.031, "b": 4.79, "c": 19.13}, "sites": [["Sr", "2a", 0, 0, 0], ["Sr", "2b", 0.5, 0, 0.2172], ["Rh", "2a", 0, 0, 0.7955], ["Pd", "2b", 0.5, 0, 0.4283], ["Bi", "2a", 0, 0, 0.3607], ["Bi", "2a", 0, 0, 0.6585], ["Bi", "2b", 0.5, 0, 0.5674], ["Bi", "2b", 0.5, 0, 0.8555]], "relaxed_in": "r²SCAN+rVV10", "starting_structure": "a calculated one from the Open Quantum Materials Database"}, "values": {"sites": {"Sr1": {"Vzz_1e21_V_per_m2": 1.12, "asymmetry": 0.22, "isotope": "87Sr", "quadrupole_coupling_size_MHz": 8.28, "highest_NQR_line_MHz": 1.38}, "Sr2": {"Vzz_1e21_V_per_m2": 1.16, "asymmetry": 0.04, "isotope": "87Sr", "quadrupole_coupling_size_MHz": 8.57, "highest_NQR_line_MHz": 1.43}, "Rh": {"Vzz_1e21_V_per_m2": -1.2, "asymmetry": 0.15}, "Pd": {"Vzz_1e21_V_per_m2": 2.18, "asymmetry": 0.96, "isotope": "105Pd", "quadrupole_coupling_size_MHz": 34.8, "highest_NQR_line_MHz": 9.26}, "Bi1": {"Vzz_1e21_V_per_m2": 42.8, "asymmetry": 0.58, "Vzz_axis": "along a", "isotope": "209Bi", "quadrupole_coupling_size_MHz": 436, "highest_NQR_line_MHz": 70.7}, "Bi2": {"Vzz_1e21_V_per_m2": 56.0, "asymmetry": 0.64, "Vzz_axis": "along a", "isotope": "209Bi", "quadrupole_coupling_size_MHz": 572, "highest_NQR_line_MHz": 92.1}, "Bi3": {"Vzz_1e21_V_per_m2": 51.9, "asymmetry": 0.78, "Vzz_axis": "along a", "isotope": "209Bi", "quadrupole_coupling_size_MHz": 530, "highest_NQR_line_MHz": 83.8}, "Bi4": {"Vzz_1e21_V_per_m2": -33.5, "asymmetry": 0.6, "Vzz_axis": "along c", "isotope": "209Bi", "quadrupole_coupling_size_MHz": 342, "highest_NQR_line_MHz": 55.2}}}, "ground_state": {"method": "r²SCAN+rVV10", "program": "our DFT code", "energy_above_hull_meV_per_atom": 51, "magnetic_order": "none"}, "notes_on_the_results": {"notes": ["By Löwdin's projections, Bi1's p orbital along the axis of Vzz holds 0.99 electrons, and the two across it 1.15 each on average; Bi2's p orbital along the axis of Vzz holds 0.96 electrons, and the two across it 1.21 each on average; Bi3's p orbital along the axis of Vzz holds 0.99 electrons, and the two across it 1.25 each on average. These counts move charge from anions to cations, so they compare only between sites with like neighbours, and to about 0.03 electron. In our tests such counts followed large changes of a gradient, but not always those of about 10%.", "At Sr1, Sr2, Rh and Pd, a coarser mesh of k-points may change the gradient by up to a quarter, or by 0.04 × 10²¹ V/m² where it is small.", "Where the asymmetry is near 1, Vzz's sign and axis say little."]}, "run_times": {"this_property": ["Our DFT code, r²SCAN+rVV10 single point with electric field gradients, 2 runs (8 atoms, 800 eV cutoff): 75 s (972 k-points) and 1.8 min (1,728 k-points) on 16 vCPUs (AMD EPYC).", "Our DFT code, r²SCAN+rVV10 single point (8 atoms, 450 k-points): 18 s on 16 vCPUs (AMD EPYC).", "Together these used 53 vCPU-minutes."]}}